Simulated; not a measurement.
{"formula": "Ca2Pt3Sb", "space_group": "R-3m", "property": "Bader charges", "method": {"name": "r²SCAN, with Bader's analysis of the density", "program": "our DFT code", "known_error": "In our tests on over 100 crystals, our DFT code's and VASP's mean charges of an element differed by 0.01 e in the median, and by about 0.3 e at most, in perchlorates, where our DFT code's match a calculation with all the electrons."}, "notes": ["A Bader charge is not an oxidation state: in a salt it's usually smaller, and in an alloy it also counts how the atoms share the space.", "Our own script averages the atoms' charges, and gives any maximum of the density on a bond between two like atoms of a non-metal or metalloid to those atoms.", "Electrons between the atoms, as in an electride, count as an atom's unless the density has a maximum there.", "The values leave out spin–orbit coupling."], "structure": {"cell": {"a": 5.631, "c": 13.038}, "sites": [["Ca", "6c", 0, 0, 0.377], ["Pt", "9d", 0.5, 0, 0.5], ["Sb", "3a", 0, 0, 0]], "relaxed_in": "r²SCAN", "starting_structure": "a calculated one from the Alexandria database"}, "values": {"mean_charges_e": {"Ca": 1.4, "Pt": -0.99, "Sb": 0.17}, "mean_basin_volumes_Å3": {"Ca": 13.3, "Pt": 23.8, "Sb": 21.5}}, "ground_state": {"method": "r²SCAN", "program": "our DFT code", "energy_above_hull_meV_per_atom": 81, "magnetic_order": "none"}, "run_times": {"this_property": ["Our DFT code, r²SCAN single point with Bader charges (6 atoms, 9×9×9 k-mesh): 17 s on 4 vCPUs (Intel Xeon)."]}}